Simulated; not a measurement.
{"formula": "Rb2Pb(SeO4)2", "space_group": "R-3m", "property": "lattice thermal conductivity", "of": {"temperature_K": 300}, "method": {"name": "harmonic phonons by finite displacements in r²SCAN", "program": "Our DFT code for the forces and phonopy 4.13 for the interpolation, with our own scripts for the force constants and sums", "known_error": "In our tests of r²SCAN, 11 of 136 crystals with a measured structure had an imaginary mode, and in 7 crystals whose lowest mode was at 20i to 73i cm⁻¹, VASP's lay within 9 cm⁻¹ of it."}, "notes": ["Wavevectors q are in the reciprocal axes of the conventional cell.", "The vibrations are calculated without spin–orbit coupling, which can shift them with such heavy atoms.", "The remaining notes are on the crystal's structure and ground state.", "The gap in r²SCAN is typically 20 to 30% too narrow, by our tests.", "With spin–orbit coupling a gap in r²SCAN is usually too narrow, so it needn't be nearer the real one than the gap without."], "caution": "Some of these results are doubtful; see the notes after them.", "structure": {"cell": {"a": 5.783, "c": 21.987}, "sites": [["Rb", "6c", 0, 0, 0.1988], ["Pb", "3a", 0, 0, 0], ["Se", "6c", 0, 0, 0.3975], ["O", "6c", 0, 0, 0.3232], ["O", "18h", 0.1556, 0.8444, 0.5771]], "relaxed_in": "r²SCAN", "starting_structure": "a calculated one from the Materials Cloud three-dimensional crystals database, as copied in the data set Massive Atomic Diversity"}, "values": {"conductivity_W_per_m_K": null}, "ground_state": {"method": "r²SCAN", "program": "our DFT code", "energy_above_hull_meV_per_atom": 0, "magnetic_order": "none"}, "notes_on_the_results": {"notes": ["No conductivity was calculated, since the Boltzmann equation needs every phonon to be real.", "There are imaginary modes at 3 of the 4 wavevectors that were calculated. The lowest calculated mode is 29i cm⁻¹ at q = (0, 0, 3/2). It has 58% of its kinetic energy on Pb and 40% on O, and moves the atoms mostly perpendicular to c. O moves furthest. So the crystal would distort at 0 K, unless zero-point motion prevents it. Heat can make such a structure stable, which harmonic phonons can't show."]}, "run_times": {"this_property": ["Our DFT code, r²SCAN single point, 13 runs (13 atoms, 4×4×4 k-mesh): 10 to 24 s each on 4 vCPUs (AMD EPYC), summing to 4.0 min.", "Our DFT code, r²SCAN single point, 32 runs (26 atoms, 32 k-points): 10 to 15 s each on 16 vCPUs (AMD EPYC), summing to 6.5 min.", "Our DFT code, r²SCAN DFPT permittivity and Born charges with their ground state (13 atoms, 50 k-points, further k-points of its own for the field's response): 10 s on 16 vCPUs (AMD EPYC).", "phonopy, phonon spectrum and thermal properties from given force constants (13 atoms): 4 s on 4 vCPUs (AMD EPYC).", "phonopy, phonon density of states from given force constants (13 atoms): 3 s on 4 vCPUs (AMD EPYC).", "Together these used 2.0 vCPU-hours."]}}